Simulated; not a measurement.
{"subject": "A step of wet etching: the Si–H bond of Si(SiH₃)₃–H, attacked in water by F⁻, with 3 further water molecules", "context": "The cluster is a free molecule that stands for one site of silicon, with no lattice to hold it. The etchant is met in ammonium fluoride and buffered HF. Clusters and etchants are crossed systematically, so this needn't be a workable etch, and one step's rate isn't a film's etch rate.", "cluster_smiles": "[SiH3][Si:1]([SiH3])([SiH3])[H:2]", "etchant_smiles": "[F-:3]", "numbered_atoms": "1 is the centre, 2 leaves it, and 3 or an atom like it attacks. Protons on N, O, S and halogens are free to move, so the names are of the starting forms.", "total_charge": -1, "method": {"search": "A learned potential (OrbMol-v2), with a correction for the solvent that we fitted to DFT, searched at random for the complexes, intermediates and saddles, with protons passing directly or by way of the other molecules. It kept only paths on which the named etchant breaks the named bond, though a water may bind the centre too, and which leave the cluster's other bonds whole. So an attack by another of the molecules, on another bond or on a capping group may be faster. Most of that search ran on a quicker network that we taught to copy the potential, which then refined the lowest. All structures are closed shells, so no path by way of radicals, or of the solid's own electrons and holes, was searched.", "structures_and_vibrations": "B3LYP-D4 in PySCF, in a C-PCM continuum of water with SMD's radii (but at least 2 Å for metals), then converged the lowest candidates, followed each saddle downhill to both its ends by relaxations in short steps, and gave the vibrations, by differences of its forces. Its basis is def2-SVP on H to F, and def2-TZVP on heavier atoms without the main groups' f functions, with diffuse functions on N, chalcogens and halogens. Every structure, vibration and energy here is from DFT or beyond. ", "energies": "Final energies are single points by PySCF, in the def2-TZVPD basis with density fitting, in SMD's continuum of water at 25 °C, with SMD18's radii for Br and I and at least 2 Å for each metal. Elements past Kr have def2's scalar-relativistic core potentials, and there is no other relativity, no spin–orbit coupling and no counterpoise correction. The second continuum is C-PCM, with 1.2 times the van der Waals radii (1.32 Å for H, and at least 2.4 Å for metals) and no surface tensions. The values in a vacuum are on the same structures. There most ions with two or more negative charges don't bind their last electrons, which only the basis holds in. CCSD(T) is a composite estimate of its basis limit in a vacuum, with ωB97M-V's solvation energy added: Hartree–Fock in quadruple zeta, MP2's correlation extrapolated from triple and quadruple zeta (both by PySCF), and Psi4's DLPNO-CCSD(T) less its local MP2 in triple zeta, with its normal cut-offs, but for a tight one on pairs and looser ones on triples. The bases are jun-cc-pV(n+d)Z for H, B to F and Al to Cl, cc-pwCVnZ for the d block, and aug-cc-pwCVnZ less its highest diffuse shell for the heavier p block, with core potentials from Cu on. The d block's outer cores and the heavier p block's d shells are correlated, and other cores are frozen. On 14 small reactions of ours, the local approximation was 0.014 eV (0.6% of their mean size) from canonical CCSD(T) on average, and at most 0.04 eV (3%), and bound every complex a little too weakly. ωB97M-V was repeated in def2-QZVPPD, as a check of the basis. Psi4 repeated ωB97M-V as a second code, with PCMSolver's IEF-PCM on the same spheres, in the median of five tilings. It began from PySCF's orbitals in a small basis, and took from PySCF SMD's surface tensions and any core potentials' integrals.", "charges_and_bond_orders": "Charges, Wiberg's bond orders (both in intrinsic atomic orbitals) and frontier levels are ωB97M-V's in SMD. Atoms are numbered by their lines in that point's own structure, and angles are in degrees.", "free_energies": "A free energy adds to each method's energy the zero-point and thermal terms of a rigid rotor and harmonic oscillator, with Grimme's free-rotor entropy for soft modes, at 1 mol/L. Each state is the lowest arrangement that was found for it, with no symmetry number or entropy of conformers, so values are for one bond. Changes of conformer and of hydrogen bonds, the moves of protons away from an intermediate's centre or within the reactants' and products' complexes, and a metal's uptake of water are all taken to be fast.", "barriers_and_rates": "The barrier is the largest rise in free energy along the path, from the separate reactants, their complex, or any intermediate that is reached before that rise's top. B3LYP-D4, with estimated thermal terms, judges which minima off the path are so reached. But where such a minimum seemed deep enough to raise the barrier, and its way in lay within about 30 kJ/mol of that top, ωB97M-V at 25 °C settles it for all methods. Every method's barrier is along the path that is lowest by ωB97M-V, which needn't be its own lowest. Rates are Eyring's, with no tunnelling or recrossing. The continuum is that of pure water at 25 °C at every temperature, which is a rough stand-in for a hot or concentrated bath, and its own entropy is counted in the energy. Bringing molecules together costs a gas's entropy here, so a barrier from the separate reactants probably grows too fast with temperature, by roughly 15 kJ/mol in 100 K, and these rates give no reliable activation energy."}, "known_errors": "These calculations missed their check against measurements, in every method. On 31 measured rates of molecules in water, ωB97M-V's barriers are 13 kJ/mol (17%) off on average, which is over a hundredfold in rate. It orders 49 of 53 clearly different pairs of molecules' rates rightly, but its differences are about as far off as the measured ones are large. Against 19 etch rates of Si, Ge and their compounds, each taken as one site's barrier, it's 27 kJ/mol (30%) off, and orders only 16 of 21 clear pairs rightly, so it doesn't predict selectivities. Its 22 activation energies are 30 kJ/mol (51%) too low on average. No molecule tested an oxidation, fluoride's attack on Si, or any bond of Si or Ge but Si–O, and nothing tested HfO₂, ZrO₂, a low-k film or any III–V compound but AlN. For Si–Si and Si–H bonds, ωB97M-V's barriers are 4 kJ/mol (5%) off on average against five etch rates of silicon, in baths with no oxidant. In our own tests, three new searches in place of the one, with an earlier and less thorough way of following them up, moved 102 barriers by 4 kJ/mol (6%) on average, 13 of them by over 10, and by at most 26. Converging and vibrating the structures again in a triple-zeta basis on every atom moved 21 smaller cases' barriers by 1.2 kJ/mol (1.4%) on average, and by at most 4. The forces leave out the grid's response. Adding it, on a finer grid, moved 34 structures' free energies by 0.3 kJ/mol on average (0.4% of a typical barrier), and by at most 3.", "separate_reactants": {"about": "The zero of every level is the cluster alone at 1 mol/L, and the etchant together with its waters at 1 mol/L, each in the continuum.", "cluster": {"centre": "Si2", "centre's_charge": -0.0, "centre's_neighbours": [{"atoms": "Si2–H8", "group": "H, which leaves", "length_ang": 1.491, "bond_order": 0.96, "charge": -0.09}, {"atoms": "Si2–Si1", "group": "SiH₃", "length_ang": 2.346, "bond_order": 1.0, "charge": 0.41, "angle_from_the_leaving_atom": 109}, {"atoms": "Si2–Si3", "group": "SiH₃", "length_ang": 2.346, "bond_order": 1.0, "charge": 0.41, "angle_from_the_leaving_atom": 109}, {"atoms": "Si2–Si4", "group": "SiH₃", "length_ang": 2.346, "bond_order": 1.0, "charge": 0.41, "angle_from_the_leaving_atom": 109}], "highest_filled_eV": -9.767, "lowest_empty_eV": 1.078}, "etchant_with_its_waters": {"molecules": "F⁻ + 3 H₂O", "highest_filled_eV": -11.043, "imaginary_modes_counted_as_real_per_cm": ["44i"]}}, "mechanism": "direct: no adduct of the new group was found to lie on the path", "lowest_path_found": [{"point": "the reactants' complex", "molecules": "Si₄H₁₀ + F⁻ + 3 H₂O", "free_energy_at_25_C_kJ_per_mol": {"ωB97M-V": 30.3, "PBE0-D3(BJ)": 38.4, "r²SCAN-D4": 32.6, "LC-ωPBE-D3(BJ)": 35.8, "CCSD(T)": 36.5, "ωB97M-V in C-PCM": 38.3}, "energy_without_thermal_terms_by_ωB97M-V_kJ_per_mol": -32.9, "centre": "Si2", "centre's_charge": 0.03, "centre's_neighbours": [{"atoms": "Si2–H5", "group": "H, which leaves", "length_ang": 1.497, "bond_order": 0.94, "charge": -0.12}, {"atoms": "Si2–Si1", "group": "SiH₃", "length_ang": 2.344, "bond_order": 1.0, "charge": 0.43, "angle_from_the_leaving_atom": 108}, {"atoms": "Si2–Si3", "group": "SiH₃", "length_ang": 2.344, "bond_order": 1.0, "charge": 0.42, "angle_from_the_leaving_atom": 108}, {"atoms": "Si2–Si4", "group": "SiH₃", "length_ang": 2.344, "bond_order": 1.0, "charge": 0.42, "angle_from_the_leaving_atom": 108}]}, {"point": "saddle 1", "what": "Between the two ends of its descents, Si2–F6 forms, Si2–H5 breaks and H22 moves from O8 to H5.", "unstable_mode_per_cm": "147i", "that_mode_mostly_changes": ["O8–H22", "Si2–H5"], "free_energy_at_25_C_kJ_per_mol": {"ωB97M-V": 129.8, "PBE0-D3(BJ)": 132.6, "r²SCAN-D4": 122.6, "LC-ωPBE-D3(BJ)": 137.1, "CCSD(T)": 140.4, "ωB97M-V in C-PCM": 141.3}, "energy_without_thermal_terms_by_ωB97M-V_kJ_per_mol": 83.6, "centre": "Si2", "centre's_charge": 0.49, "centre's_neighbours": [{"atoms": "Si2–H5", "group": "H₂, which leaves", "length_ang": 2.386, "bond_order": 0.07, "charge": -0.16}, {"atoms": "Si2–Si1", "group": "SiH₃", "length_ang": 2.356, "bond_order": 0.97, "charge": 0.38, "angle_from_the_leaving_atom": 70}, {"atoms": "Si2–Si3", "group": "SiH₃", "length_ang": 2.352, "bond_order": 0.97, "charge": 0.4, "angle_from_the_leaving_atom": 74}, {"atoms": "Si2–Si4", "group": "SiH₃", "length_ang": 2.355, "bond_order": 0.97, "charge": 0.39, "angle_from_the_leaving_atom": 85}, {"atoms": "Si2–F6", "group": "F", "length_ang": 1.685, "bond_order": 0.54, "charge": -0.59, "hydrogen_bonds_accepted": 1, "angle_from_the_leaving_atom": 172}], "other_changing_bonds": [{"atoms": "H5–H22", "length_ang": 0.867, "bond_order": 0.77}, {"atoms": "O8–H22", "length_ang": 1.668, "bond_order": 0.15}]}, {"point": "the products' complex", "molecules": "Si₄H₁₀OF⁻ + H₂ + 2 H₂O", "free_energy_at_25_C_kJ_per_mol": {"ωB97M-V": 2.9, "PBE0-D3(BJ)": 23.7, "r²SCAN-D4": 9.2, "LC-ωPBE-D3(BJ)": 14.1, "CCSD(T)": 15.8, "ωB97M-V in C-PCM": 0.3}, "energy_without_thermal_terms_by_ωB97M-V_kJ_per_mol": -39.3, "centre": "Si2", "centre's_charge": 0.55, "centre's_neighbours": [{"atoms": "Si2–H5", "group": "H₂, which leaves", "length_ang": 3.562, "bond_order": 0, "charge": 0.0}, {"atoms": "Si2–Si1", "group": "SiH₃", "length_ang": 2.342, "bond_order": 0.95, "charge": 0.36}, {"atoms": "Si2–Si3", "group": "SiH₃", "length_ang": 2.34, "bond_order": 0.96, "charge": 0.38}, {"atoms": "Si2–Si4", "group": "SiH₃", "length_ang": 2.335, "bond_order": 0.97, "charge": 0.39}, {"atoms": "Si2–F6", "group": "F", "length_ang": 2.143, "bond_order": 0.21, "charge": -0.69, "hydrogen_bonds_accepted": 1}, {"atoms": "Si2–O8", "group": "OH", "length_ang": 1.763, "bond_order": 0.58, "charge": -0.9, "hydrogen_bonds_accepted": 1}]}], "barrier": {"at_25_C_kJ_per_mol": {"ωB97M-V": 129.8, "PBE0-D3(BJ)": 132.6, "r²SCAN-D4": 122.6, "LC-ωPBE-D3(BJ)": 137.1, "CCSD(T)": 140.4, "ωB97M-V in C-PCM": 141.3}, "range_over_the_methods_kJ_per_mol": 18.7, "that_range_as_percent_of_ωB97M-V's_barrier": 14, "by_ωB97M-V_it_runs": "from the separate reactants to saddle 1", "its_parts_by_ωB97M-V_kJ_per_mol": {"energy_in_a_vacuum": 61.4, "the_continuum": 22.2, "zero_point_energy": -6.1, "thermal_enthalpy": 1.9, "minus_T_times_entropy": 50.3}, "the_same_rise_by_the_structures'_B3LYP-D4_kJ_per_mol": 142.5, "the_same_rise_in_repeats_kJ_per_mol": {"ωB97M-V/def2-QZVPPD": 131.9, "ωB97M-V by Psi4": 129.2}}, "rates": [{"celsius": 25, "barrier_by_ωB97M-V_kJ_per_mol": 129.8, "log10_of_the_rate_per_second_with_1_mol_per_L_of_etchant": {"ωB97M-V": -9.9, "PBE0-D3(BJ)": -10.4, "r²SCAN-D4": -8.7, "LC-ωPBE-D3(BJ)": -11.2, "CCSD(T)": -11.8, "ωB97M-V in C-PCM": -12.0}, "log10_of_the_dilute_rate_constant_from_the_separate_reactants_by_ωB97M-V_L_per_mol_s": -9.9}, {"celsius": 80, "barrier_by_ωB97M-V_kJ_per_mol": 138.8, "log10_of_the_rate_per_second_with_1_mol_per_L_of_etchant": {"ωB97M-V": -7.7, "PBE0-D3(BJ)": -8.1, "r²SCAN-D4": -6.6, "LC-ωPBE-D3(BJ)": -8.7, "CCSD(T)": -9.2, "ωB97M-V in C-PCM": -9.4}}], "net_reaction": {"about": "That bond's reaction with the neutral reagent, between separate molecules in the continuum with no explicit water, each at 1 mol/L but for water, which is pure. Against eight measured equilibria, ωB97M-V's net reactions are 28 kJ/mol (109%) too favourable for the four in which HF replaces a borate's OH, and 6 (47%) off on average for the rest. Against the NBS tables (Wagman et al., J. Phys. Chem. Ref. Data 11, Suppl. 2, 1982), ωB97M-V in SMD hydrates a lone HF 14 kJ/mol (43%) too weakly, and a water 4 kJ/mol (16%) too strongly, which by itself makes the side with HF too high.", "smiles": "F + [SiH3][SiH]([SiH3])[SiH3] >> F[Si]([SiH3])([SiH3])[SiH3] + [H][H]", "free_energy_at_25_C_kJ_per_mol": {"ωB97M-V": -65.8, "PBE0-D3(BJ)": -56.1, "r²SCAN-D4": -70.6, "LC-ωPBE-D3(BJ)": -60.0, "CCSD(T)": -62.2, "ωB97M-V in C-PCM": -70.2}, "energy_without_thermal_terms_by_ωB97M-V_kJ_per_mol": -60.6}, "other_saddles_or_held_points": {"about": "These are the structures' own B3LYP-D4 energies, with no thermal terms, above the reactants' complex. None is on the paths above.", "list": [{"between": ["the reactants' complex", "an adduct"], "is_a_saddle": true, "energy_kJ_per_mol": 81.9, "changing_bonds_ang": ["Si–O 2.05", "F–H 1.19", "O–H 1.17", "O–H 1.14", "O–H 1.30"]}]}, "starts_in_the_search": 9281, "series": ["Si–H, with H or SiH₃ on the centre, in which what changes is the number of SiH₃ groups on the centre", "Si–H, with OH or SiH₃ on the centre, in which what changes is the number of SiH₃ groups on the centre", "Si–H, with F or SiH₃ on the centre, in which what changes is the number of SiH₃ groups on the centre", "Si–H, with SiH₃ or GeH₃ on the centre, in which what changes is the number of GeH₃ groups on the centre", "M–H with three M′H₃ groups, in which what changes is the elements M and M′", "Si–H, with SiH₃ or OSiH₃ on the centre, in which what changes is the number of OSiH₃ groups on the centre", "Si(SiH₃)₃–H with each etchant"], "structures_ang": {"the separate cluster": ["Si -0.854 -2.035 -0.219", "Si -0.554 0.232 0.304", "Si -0.176 1.452 -1.663", "Si 1.281 0.477 1.745", "H 0.366 -2.557 -0.890", "H -1.093 -2.835 1.012", "H -2.010 -2.222 -1.136", "H -1.780 0.748 0.977", "H 1.048 0.942 -2.337", "H 0.017 2.896 -1.365", "H -1.322 1.314 -2.602", "H 1.491 1.907 2.096", "H 1.077 -0.292 3.001", "H 2.510 -0.028 1.078"], "the reactants' complex": ["Si 1.837 0.155 1.647", "Si -0.294 -0.821 1.679", "Si -1.968 0.789 1.362", "Si -0.461 -2.525 0.079", "H -0.497 -1.436 3.030", "F 0.105 0.364 -0.900", "O 2.115 -0.416 -2.368", "O -1.814 0.309 -2.661", "O 0.624 2.917 -1.062", "H 2.702 -0.447 0.600", "H 1.768 1.622 1.419", "H 2.530 -0.049 2.953", "H -2.879 0.838 2.542", "H -2.810 0.480 0.178", "H -1.399 2.151 1.197", "H -0.744 -3.835 0.736", "H -1.566 -2.273 -0.880", "H 0.803 -2.689 -0.684", "H 2.816 -0.656 -1.745", "H 1.354 -0.139 -1.787", "H -1.096 0.315 -1.970", "H -2.635 0.252 -2.152", "H 0.427 1.946 -0.970", "H 1.083 3.148 -0.242"], "saddle 1": ["Si 0.762 1.594 -2.093", "Si 0.818 -0.185 -0.549", "Si 1.852 0.316 1.504", "Si -1.223 -1.355 -0.429", "H -0.402 1.656 0.356", "F 1.834 -1.323 -1.262", "O 0.975 -2.379 -3.802", "O -2.043 1.594 2.287", "O -1.930 -0.753 3.346", "H 1.544 1.217 -3.302", "H -0.634 1.882 -2.513", "H 1.354 2.828 -1.515", "H 3.090 -0.502 1.637", "H 2.225 1.751 1.571", "H 0.956 -0.004 2.642", "H -1.460 -1.976 -1.763", "H -1.137 -2.446 0.576", "H -2.369 -0.475 -0.104", "H 1.360 -2.072 -2.963", "H 0.020 -2.369 -3.638", "H -1.654 2.259 2.875", "H -0.958 1.619 1.019", "H -1.950 0.192 2.938", "H -1.031 -1.070 3.183"], "the products' complex": ["Si 1.413 0.879 0.805", "Si -0.334 -0.444 -0.020", "Si -1.695 0.561 -1.635", "Si 0.140 -2.714 -0.301", "H -1.671 2.577 1.309", "F 0.980 -0.414 -1.713", "O -0.126 -1.675 3.529", "O -1.407 -0.584 1.372", "O 2.044 1.531 -3.075", "H 1.199 1.325 2.215", "H 2.710 0.145 0.784", "H 1.599 2.114 -0.008", "H -1.102 1.832 -2.135", "H -1.885 -0.330 -2.815", "H -3.061 0.897 -1.132", "H -0.261 -3.182 -1.656", "H 1.598 -2.982 -0.155", "H -0.558 -3.598 0.679", "H -0.608 -1.263 2.769", "H 0.528 -1.010 3.790", "H -1.818 0.246 1.659", "H -1.320 2.981 0.767", "H 2.005 2.306 -2.497", "H 1.628 0.802 -2.539"]}, "run_times": ["search by a learned potential (OrbMol-v2) plus a model of solvation (24 atoms): 623 s on 32 vCPUs (AMD EPYC).", "convergence of saddles, with the descents to their ends, by B3LYP-D4 in C-PCM water, in PySCF, 3 runs (24 atoms): 87 to 910 s each on 8 vCPUs (AMD EPYC).", "relaxation of the lowest candidates by B3LYP-D4 in C-PCM water, in PySCF, 2 runs (24 atoms): 420 to 534 s each on 8 vCPUs (AMD EPYC).", "vibrations by B3LYP-D4 in C-PCM water, in PySCF, 5 runs (14 to 24 atoms): 98 to 855 s each on 16 vCPUs (AMD EPYC, Intel Xeon).", "search by a learned potential (OrbMol-v2) plus a model of solvation, 3 runs (10 to 14 atoms): 19 to 170 s each on 16 vCPUs (AMD EPYC, Intel Xeon).", "relaxation of the lowest candidates by B3LYP-D4 in C-PCM water, in PySCF, 5 runs (2 to 14 atoms): 12 to 149 s each on 4 vCPUs (AMD EPYC, Intel Xeon).", "vibrations by B3LYP-D4 in C-PCM water, in PySCF, 3 runs (2 to 10 atoms): 4 to 75 s each on 4 vCPUs (AMD EPYC, Intel Xeon).", "search by a learned potential (OrbMol-v2) plus a model of solvation, 2 runs (2 atoms): 11 to 13 s each on 4 vCPUs (AMD EPYC).", "def2-TZVPD single points in PySCF, in four functionals in SMD water, and in ωB97M-V also in C-PCM and a vacuum, 8 runs (2 to 24 atoms): 5 to 586 s each on 4 vCPUs (AMD EPYC, Intel Xeon).", "ωB97M-V/def2-QZVPPD single point in SMD water, in PySCF, 3 runs (24 atoms): 238 to 295 s each on 8 vCPUs (AMD EPYC, Intel Xeon).", "ωB97M-V/def2-QZVPPD single point in SMD water, in PySCF, 2 runs (10 to 14 atoms): 50 to 94 s each on 4 vCPUs (AMD EPYC)."]}